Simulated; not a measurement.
{"formula": "Bi6CoO8(SO4)2", "space_group": "C2", "property": "dielectric response", "method": {"name": "r²SCAN+U (U = 2.3 eV on Co) finite displacements for the vibrations and the Born charges, by forces and Berry phases, and HSE06 perturbation theory for the electronic permittivity, at 0 K, in its magnetic order", "program": "dft", "known_error": "In our tests of this method on magnetic insulators in which HSE06 gave a value, most of them with a U, the electronic permittivity was typically 5% from the measured one (12 crystals, whose mean errors reached 10%), and the static one typically 7% (15, many measured at room temperature, whose mean errors reached 21%)."}, "notes": ["Perturbation theory here doesn't take r²SCAN with spin, so the electronic permittivity is HSE06's, on the same structure.", "r²SCAN can greatly overstate the polar distortion of a salt of Pb or Bi, and the frequencies and the static permittivity may then be well off.", "The indices and the reflectance, at normal incidence, hold well below the gap and above the vibrations, and the polarisability is by Clausius and Mossotti's relation. A single permittivity is a mean over directions, and the single index and the reflectance follow from the mean electronic permittivity. The principal indices are listed lowest first, and the birefringence is their spread.", "Tensors have x along a and y in the plane of a and b, and a Born tensor is that of the atom at its site's listed position, with a row for each direction of the field. An element's sites are numbered in the structure's order.", "The listed frequencies are harmonic, at Γ and transverse, with each degenerate set given once. Stability away from Γ wasn't calculated.", "The static permittivity is for a cell that keeps its shape, so it leaves out any part from a piezoelectric strain.", "The values leave out spin–orbit coupling.", "The remaining notes are on the crystal's structure and ground state.", "In our tests on oxides, the gap in r²SCAN with a U missed measured ones by 0.5 eV on average, and was about as often too wide as too narrow.", "With spin–orbit coupling a gap in r²SCAN+U is usually too narrow, so it needn't be nearer the real one than the gap without.", "r²SCAN+U can choose the wrong magnetic order, or give one to a crystal that really has none."], "caution": "The crystal's structure or ground state is in some doubt; see the notes after the results.", "structure": {"cell": {"a": 15.321, "b": 5.597, "c": 11.209, "beta": 131.02}, "sites": [["Bi", "4c", 0.0212, -0.005, 0.6934], ["Bi", "4c", 0.1541, 0.5, 0.6459], ["Bi", "4c", 0.1601, 0.5781, 0.994], ["Co", "2a", 0, 0.0243, 0], ["S", "4c", 0.1496, 0.4605, 0.2886], ["O", "2b", 0, 0.2697, 0.5], ["O", "2b", 0, 0.7502, 0.5], ["O", "4c", 0.0695, 0.4873, 0.3197], ["O", "4c", 0.0911, 0.9277, 0.9465], ["O", "4c", 0.1187, 0.237, 0.1945], ["O", "4c", 0.1325, 0.6675, 0.1912], ["O", "4c", 0.163, 0.7271, 0.813], ["O", "4c", 0.1727, 0.2308, 0.8156], ["O", "4c", 0.2294, 0.9442, 0.5659]], "relaxed_in": "r²SCAN+U (U = 2.3 eV on Co)", "starting_structure": "a calculated one from the Materials Project"}, "values": {"static_permittivity": 22.7, "electronic_permittivity": 4.15, "ionic_permittivity": 18.5, "refractive_index": 2.04, "principal_refractive_indices": [1.954, 2.046, 2.11], "birefringence": 0.157, "reflectance_below_the_gap": 0.117, "electronic_polarisability_Å3_per_formula_unit": 44.3, "static_permittivity_tensor": [[15.0, 0, -3.1], [0, 21.5, 0], [-3.1, 0, 31.5]], "electronic_permittivity_tensor": [[3.82, 0, -0.06], [0, 4.19, 0], [-0.06, 0, 4.45]], "born_charges_e": [{"site": "Bi1", "mean": 4.22, "tensor": [[3.09, 0.23, -0.27], [0.29, 4.36, -0.35], [-0.36, -0.08, 5.2]]}, {"site": "Bi2", "mean": 4.01, "tensor": [[3.07, -0.01, -0.07], [0.07, 4.32, 0.02], [0.33, -0.02, 4.65]]}, {"site": "Bi3", "mean": 3.94, "tensor": [[3.45, -0.22, 0.07], [-0.16, 3.75, -0.29], [-0.15, -0.45, 4.62]]}, {"site": "Co", "mean": 2.57, "tensor": [[3.26, 0, -0.2], [0, 2.28, 0], [-0.29, 0, 2.17]]}, {"site": "S", "mean": 4.15, "tensor": [[4.92, 0.37, -0.26], [-0.16, 3.91, -0.19], [-0.18, -0.31, 3.63]]}, {"site": "O1", "mean": -2.67, "tensor": [[-1.65, 0, -0.27], [0, -3.0, 0], [-0.5, 0, -3.34]]}, {"site": "O2", "mean": -2.58, "tensor": [[-1.57, 0, 0.17], [0, -2.76, 0], [-0.15, 0, -3.41]]}, {"site": "O3", "mean": -2.1, "tensor": [[-3.19, 0.1, 0.33], [0.23, -1.45, 0.08], [0.32, 0.1, -1.66]]}, {"site": "O4", "mean": -2.37, "tensor": [[-2.21, 0.64, 0.59], [0.5, -2.39, 0.55], [0.49, 0.71, -2.5]]}, {"site": "O5", "mean": -1.91, "tensor": [[-1.61, 0.14, -0.02], [0.17, -2.38, -0.82], [0.01, -0.72, -1.74]]}, {"site": "O6", "mean": -1.96, "tensor": [[-1.99, -0.57, 0.72], [-0.53, -1.97, 0.72], [0.66, 0.58, -1.92]]}, {"site": "O7", "mean": -2.45, "tensor": [[-1.86, 0.19, 0.52], [0.66, -2.59, -0.19], [0.79, 0.09, -2.91]]}, {"site": "O8", "mean": -2.47, "tensor": [[-1.84, -0.08, -0.7], [-0.74, -2.61, 0.16], [-0.65, 0.64, -2.96]]}, {"site": "O9", "mean": -1.73, "tensor": [[-1.86, -0.11, -0.77], [-0.21, -1.22, -0.07], [-0.8, -0.06, -2.12]]}], "infrared_active_frequencies_cm-1": [52, 56, 58, 60, 67, 69, 73, 76, 84, 85, 87, 88, 93, 95, 95, 99, 106, 108, 113, 128, 129, 135, 139, 150, 151, 155, 172, 193, 193, 217, 218, 228, 248, 256, 265, 286, 298, 302, 324, 341, 397, 404, 415, 418, 421, 436, 442, 443, 451, 458, 468, 513, 527, 532, 546, 572, 582, 584, 591, 596, 616, 617, 626, 630, 973, 977, 1018, 1036, 1061, 1067, 1162, 1172], "permittivity_that_each_adds": [0.22, 1.42, 0.01, 0.02, 0.84, 1.12, 0.51, 1.86, 0.2, 0.99, 0.76, 0.01, 0.28, 0.09, 2.6, 0.09, 0.24, 0.02, 0.02, 0.13, 0.0, 0.0, 1.78, 0.06, 0.01, 0.0, 0.02, 0.08, 0.17, 0.02, 0.61, 0.18, 0.11, 0.47, 0.18, 0.05, 0.09, 0.94, 0.37, 0.44, 0.22, 0.08, 0.03, 0.17, 0.07, 0.08, 0.0, 0.0, 0.02, 0.01, 0.0, 0.29, 0.01, 0.06, 0.02, 0.04, 0.01, 0.01, 0.01, 0.0, 0.0, 0.01, 0.01, 0.02, 0.01, 0.0, 0.0, 0.08, 0.12, 0.0, 0.07, 0.0], "other_optical_frequencies_cm-1": [], "highest_polar_longitudinal_frequency_cm-1": 1199}, "ground_state": {"method": "r²SCAN+U", "program": "dft", "energy_above_hull_meV_per_atom": 0, "magnetic_order": "ferromagnetic", "kind_of_order_is_decided_in_this_method": false}, "notes_on_the_results": {"notes": ["Of the 18.5 that the ions add to the mean permittivity, 2.60 comes from the vibration at 95 cm⁻¹ (kinetic energy 47% O, 22% Bi, 15% S and 15% Co), 1.86 from that at 76 cm⁻¹ (54% O, 29% Bi and 13% S) and 1.78 from that at 139 cm⁻¹ (75% O and 13% Bi). The lowest vibration that adds 0.1 or more is at 52 cm⁻¹ (65% O and 28% Bi), and adds 0.22. The polar vibrations' mean frequency, weighted by what each adds and taken over inverse squares, is 92 cm⁻¹.", "The lowest optical vibration's kinetic energy is 65% O and 28% Bi, and the highest one's 55% O and 45% S.", "For comparison, the crystal was relaxed again and calculated wholly in PBEsol, with a U of 3.32 eV on Co. Its volume there is 1.1% smaller. That gives a mean electronic permittivity of 4.84 and a static one of 24.1, with the lowest vibration at 52 cm⁻¹. That relaxation, and any run in PBEsol with phonons or Berry phases, count in this record's times, but not in its values.", "The remaining notes are on the crystal's structure and ground state.", "The magnetic order is undecided, since the lowest states are too close to rank with confidence."]}, "run_times": {"this_property": ["r²SCAN+U finite-difference Γ-point phonons with their ground state (25 atoms, 45 k-points, spin-polarised): 84 min on 16 vCPUs (AMD EPYC).", "r²SCAN+U single point with Berry-phase polarisation, 76 runs (25 atoms, 6×6×6 k-mesh, spin-polarised): 5.7 to 14 min each on 16 vCPUs (AMD EPYC), summing to 11 h.", "HSE06 single point (25 atoms, 24 k-points, spin-polarised): 13 min on 16 vCPUs (AMD EPYC).", "HSE06 DFPT permittivity and Born charges with their ground state (25 atoms, 24 k-points, spin-polarised): 49 min on 32 vCPUs (AMD EPYC).", "PBEsol+U single point, 2 runs (25 atoms, 24 k-points, spin-polarised): 35 to 38 s each on 4 vCPUs (AMD EPYC).", "PBEsol+U single point (25 atoms, 120 k-points, spin-polarised): 41 s on 16 vCPUs (AMD EPYC).", "PBEsol+U search for the lowest filling of the orbitals (25 atoms, 12 k-points, spin-polarised, light settings): 65 s on 4 vCPUs (AMD EPYC).", "PBEsol+U relaxation (25 atoms, 24 k-points, spin-polarised, 8 steps): 33 s on 16 vCPUs (AMD EPYC).", "PBEsol+U single point with band energies, 3 runs (25 atoms, 120 k-points, spin-polarised): from 34 s (bands at 10 k-points) to 69 s (bands at 24 k-points) on 16 vCPUs (AMD EPYC), summing to 2.7 min.", "PBEsol+U DFPT Γ-point phonons, permittivity and Born charges with their ground state (25 atoms, 45 k-points, 96-point k-mesh for the field's response in a reduced basis, spin-polarised): 63 min on 16 vCPUs (AMD EPYC).", "Together these used 240 vCPU-hours."]}}